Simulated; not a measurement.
{"formula": "BaSrMgAs2", "space_group": "Cmc2_1", "property": "band gap under pressure", "method": {"name": "r²SCAN+rVV10, from cells of slightly less and more volume with the shape and atoms relaxed, at 0 K", "program": "dft", "known_error": "In our tests of r²SCAN on nine mostly stiff crystals without moments, the gap's dE/d ln V was on average 1.0 eV from the measured one and its dE/dP 7 meV per GPa, though a soft crystal's error per GPa can be many times that."}, "notes": ["The remaining notes are on the crystal's structure and ground state.", "The gap in r²SCAN+rVV10 is typically 20 to 30% too narrow, by our tests."], "structure": {"cell": {"a": 4.53, "b": 17.522, "c": 7.593}, "sites": [["Ba", "4a", 0, 0.2026, 0], ["Sr", "4a", 0, 0.0322, 0.3169], ["Mg", "4a", 0, 0.4079, 0.1643], ["As", "4a", 0, 0.1644, 0.5801], ["As", "4a", 0, 0.4435, 0.522]], "relaxed_in": "r²SCAN+rVV10", "starting_structure": "a calculated one, made by putting other elements into a structure from the Materials Project or the Crystallography Open Database and relaxing it with the learned potential PET-OMat"}, "values": {"gap_slope_with_pressure_meV_per_GPa": -57.3, "gap_slope_with_log_volume_eV": 2.3, "least_direct_gap_slope_with_log_volume_eV": 1.87, "hydrostatic_bulk_modulus_GPa": 40.2}, "ground_state": {"method": "r²SCAN+rVV10", "program": "dft", "energy_above_hull_meV_per_atom": 0, "band_gap_eV": 1.25, "magnetic_order": "none"}, "notes_on_the_results": {"notes": ["With 2% less and more volume (steps of 0.02 in ln V), and the shape and atoms relaxed, the pressure changes by +0.83 and −0.77 GPa, which is a bulk modulus of 40.2 GPa. Each 1% of volume changes a by 0.22%, b by 0.24% and c by 0.54%.", "The r²SCAN+rVV10 gap changes by −47 meV when squeezed and by +45 meV when stretched, so dE/d ln V is 2.30 eV and dE/dP is −57.3 meV per GPa.", "The least direct gap changes by −38 meV when squeezed and by +36 meV when stretched, so its dE/d ln V is 1.87 eV and its dE/dP is −46.5 meV per GPa."]}, "run_times": {"this_property": ["r²SCAN+rVV10 relaxation in a fixed cell, 6 runs (10 atoms, 160 k-points): from 12 s (1 step) to 34 s (4 steps) on 16 vCPUs (AMD EPYC), summing to 2.3 min.", "r²SCAN+rVV10 single point with band energies, 3 runs (10 atoms, 36 k-points, bands at 30 k-points): 24 to 25 s each on 4 vCPUs (AMD EPYC), summing to 73 s.", "Together these used 41 vCPU-minutes."]}}